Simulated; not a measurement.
{"formula": "CaZn2GaGe", "space_group": "Imm2", "property": "relaxed structure and formation energy", "method": {"name": "r²SCAN", "program": "dft", "known_error": "On alloys and other crystals with few anions or none in our tests, it missed measured formation enthalpies by 0.05 eV per atom and volumes by 1.5% on average. Its competing phases and elements may have used any of our builds. Put on one zero, their energies agreed within 0.13 meV per atom in nine of ten, but about one magnetic run in fifty ended in another state."}, "notes": ["A learned potential took the relaxation's first steps, and DFT finished it. No distortion of lower symmetry was looked for, except any that an order of spins or orbitals brings, so the crystal may be unstable against one.", "The hull is built from a list of measured and predicted phases of these elements, in the same method. Most of those were relaxed by a learned potential and then loosely by DFT, which in a few left the potential's cell as it was.", "The states at the Fermi level are averaged over about 0.1 eV.", "A label such as Zn1 counts that element's sites, in the structure's order.", "Our list of phases has no other structure of this formula, so none was compared."], "structure": {"cell": {"a": 4.1, "b": 4.186, "c": 10.942}, "sites": [["Ca", "2a", 0, 0, 0], ["Zn", "2a", 0, 0, 0.3839], ["Zn", "2b", 0, 0.5, 0.75], ["Ga", "2b", 0, 0.5, 0.2545], ["Ge", "2a", 0, 0, 0.6076]], "relaxed_in": "r²SCAN", "before_relaxation": {"source": "a calculated one from the Alexandria database", "space_group": "Imm2", "cell": {"a": 4.156, "b": 4.242, "c": 11.055}, "sites": [["Ca", "2a", 0, 0, 0], ["Zn", "2a", 0, 0, 0.3838], ["Zn", "2b", 0, 0.5, 0.7486], ["Ga", "2b", 0, 0.5, 0.2541], ["Ge", "2a", 0, 0, 0.6066]]}}, "values": {"formation_energy_eV_per_atom": -0.401, "energy_above_hull_meV_per_atom": 13, "cohesive_energy_eV_per_atom": 2.75, "band_gap_eV": 0.0, "states_at_fermi_level_per_eV_per_atom": 0.18, "unenhanced_sommerfeld_coefficient_mJ_per_K2_per_mol_of_atoms": 0.43, "density_g_per_cm3": 5.54, "volume_Å3_per_atom": 18.78, "magnetic_order": "none", "dimensions_of_bonding": 3, "is_polar": true, "nearest_neighbours_Å": {"Zn–Ge": 2.45, "Zn–Zn": 2.52, "Zn–Ga": 2.53, "Ca–Ge": 3.16}, "neighbours": {"Ca": "4 Ge at 3.16 Å, 8 Zn (4 at 3.19, 2 at 3.42 and 2 at 3.44 Å) and 4 Ga (2 at 3.38 and 2 at 3.48 Å)", "Zn1": "1 Ge at 2.45 Å, 2 Zn at 2.52 Å, 2 Ga at 2.53 Å and 4 Ca at 3.19 Å", "Zn2": "2 Zn at 2.52 Å, 2 Ge at 2.61 Å, 4 Ga at 2.93 Å and 4 Ca (2 at 3.42 and 2 at 3.44 Å) [distorted cuboctahedron]", "Ga": "6 Zn (2 at 2.53 and 4 at 2.93 Å), 2 Ge at 2.61 Å and 4 Ca (2 at 3.38 and 2 at 3.48 Å) [distorted cuboctahedron]", "Ge": "3 Zn (1 at 2.45 and 2 at 2.61 Å), 2 Ga at 2.61 Å and 4 Ca at 3.16 Å"}, "lowest_mixture_of_other_formulas": [{"formula": "Ca2Zn6Ge3", "space_group": "P-62m", "share_of_atoms": 0.566, "formation_energy_eV_per_atom": -0.373, "structure_is_from": "OQMD"}, {"formula": "CaZnGa3", "space_group": "I-4m2", "share_of_atoms": 0.314, "formation_energy_eV_per_atom": -0.438, "structure_is_from": "Alexandria"}, {"formula": "CaZnGe", "space_group": "P6_3/mmc", "share_of_atoms": 0.086, "formation_energy_eV_per_atom": -0.624, "structure_is_from": "the Materials Project"}, {"formula": "CaGa2Ge3", "space_group": "Cmc2_1", "share_of_atoms": 0.034, "formation_energy_eV_per_atom": -0.354, "structure_is_by_analogy": true}], "energy_above_that_mixture_meV_per_atom": 13}, "notes_on_the_results": {"notes": ["The formation energy is relative to fcc Ca, hcp Zn, α-Ga and diamond Ge.", "No lower state came from starting with parallel spins."]}, "run_times": {"relaxation_and_ground_state": ["The learned potential PET-MAD, first guess at the structure, which DFT may not use (5 atoms): 10 s on 4 vCPUs (AMD EPYC).", "r²SCAN single point, 5 runs (5 atoms): from 9 s (432 k-points, light settings) to 13 s (432 k-points, spin-polarised, light settings) on 4 vCPUs (AMD EPYC), summing to 53 s.", "r²SCAN relaxation (5 atoms, 392 k-points, 7 steps): 21 s on 4 vCPUs (AMD EPYC).", "r²SCAN relaxation (5 atoms, 864 k-points, 4 steps): 11 s on 16 vCPUs (AMD EPYC).", "r²SCAN single point with band energies (5 atoms, 480 k-points, bands at 331 k-points): 19 s on 4 vCPUs (AMD EPYC).", "Together these used 9.8 vCPU-minutes."]}}